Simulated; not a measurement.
{"material": "CoSi on GaP(110)", "family": "semiconductors under one contact", "design": {"semiconductor": "GaP", "face": "(110)", "contact": "CoSi"}, "name": "CoSi on GaP(110)", "semiconductor": "GaP", "semiconductor_face": "(110)", "contact": "CoSi", "contact_structure": "FeSi type", "contact_space_group": "P2_13", "spin": "none, so any magnetic order is left out", "terminating_element": null, "segregated_element": null, "method": "Periodic cells of alternating semiconductor and contact, each with two interfaces and its own orientation of the contact, which takes the strain. The learned potential PET-MAD chose each cell's endings and arrangement. Our DFT code then relaxed all but the semiconductor's middle in r²SCAN (PAW, 480 eV). A barrier joins r²SCAN's Fermi level to the bulk's HSE06 band edges through the electrostatic potential in that middle, with spin–orbit coupling in the valence edge. It and the interface energy are means of the cell's two interfaces. The interface energy is against the bulk semiconductor and the strained contact, whose strain energy is the learned potential's, at the chemical potentials given, which are in the middle of any range that is left free, and against the pure element for any added atoms. That with no reservoir has each cell at the potentials that favour it least, of those that the two crystals allow. A relaxation has settled once its forces are under 0.12 eV/Å and the next step promises under 0.03 eV, or once they are under 0.35 eV/Å and two steps have gained under 0.03 eV.", "check_against_measurements": {"summary": "The calculated electron barriers were compared with 84 published values, for cleanly laid metals and a few silicides on 16 semiconductors, and their difference between two semiconductors under one contact was 0.42 eV off (root mean square), or 0.38 eV without two partly finished cases. Diamond, SiC, GaN and ZnO were then set aside, as their barriers had been 0.6 to 1.2 eV off in separate checks of changing the contact, and on the other eleven it was 0.30 eV off, against 0.58 eV for predicting none, with barriers that were 0.16 eV too low on average, and nearly 0.4 eV on ZnS, ZnTe and CdTe. The difference between two contacts on one III–V crystal was worse than predicting none, and so was that between two nitrides or other such compounds on Si or Ge. On Ge, counting a later comparison, six of the seven contacts that were calculated under 0.35 eV measure 0.49 to 0.60. The ordered alloys, InAs, GaSb, AlSb, AlP, BP, BAs, BeTe, CdSe, the polar faces of CdS, compound contacts on any of these but Si and Ge, hole barriers, interface energies and the effect of changing the face are unchecked.", "properties": {"electron barrier": {"bar": "missed, with an error in a change of 0.42 eV, against a bar of 0.40 and 1.50 for predicting no change, once two partly finished cases are counted", "least_change_taken_as_resolved": "0.45 eV"}}, "failed": {"a barrier's change between two contacts on one III–V crystal": "an error in a change of 0.22 eV, against a bar of 0.40 and 0.17 for predicting no change", "a barrier's change between two nitrides or other such compounds on Si or Ge": "an error in a change of 0.36 eV, against a bar of 0.40 and 0.26 for predicting no change"}}, "notes": ["every interface is clean and at 0 K; the search lets the outer 3 to 4 Å of each crystal mix, which for a reactive metal can take up most or all of the contact, as that may be only 11 Å thick", "the search is short and can miss the lowest arrangement, and the barriers have no image lowering or band bending", "the k-mesh is shifted to leave out the zone's centre, so states at a band's very edge aren't sampled; a negative barrier means that the Fermi level lies in the band, and its size is rough", "VASP supplied the band edges' small steps from the k-mesh to the true extrema, and the spin–orbit shift"], "electron_barrier_eV": 1.28, "hole_barrier_eV": 0.95, "hse06_band_gap_eV": 2.23, "interface_energy_J_per_m2": 1.88, "interface_energy_with_no_reservoir_J_per_m2": 2.21, "values_are": "means over the cells", "cells_without_a_result": 0, "barrier_standard_error_eV": 0.13, "barrier_standard_error_is": "from the difference between a cell's two interfaces", "chemical_potentials_against_the_elements_eV": {"Ga": -0.53, "P": -0.53, "Co": -0.49, "Si": -0.49}, "cells": [{"contact_face": "(110)", "contact_strains_percent": [1.5, 1.5], "area_angstrom2": 84.0, "formula": "Co54Ga56P57Si48", "electron_barrier_eV": 1.23, "hole_barrier_eV": 1.0, "interface_energy_J_per_m2": 1.87, "k_mesh": [4, 4, 1], "largest_force_eV_per_angstrom": 0.074, "relaxation_settled": true, "thickest_mixed_layer_angstrom": 0.0, "contact_atoms": 102, "contact_atoms_over_3.6_angstrom_from_the_semiconductors": 62, "structure_from_the_learned_potential": {"lattice_angstrom": [[7.707, 0.0, 0.0], [0.0, 10.9, 0.0], [0.142, 1.083, 40.289]], "species": ["Co", "Co", "Co", "Co", "Co", "Co", "Co", "Co", "Si", "Co", "Si", "Si", "Si", "Si", "Si", "Si", "Si", "Si", "Si", "Si", "Co", "Co", "Co", "Si", "Co", "Co", "Co", "Co", "Co", "Co", "P", "Ga", "Ga", "P", "Ga", "P", "P", "Ga", "Ga", "P", "Ga", "P", "P", "Ga", "Ga", "P", "P", "P", "P", "Ga", "Ga", "Ga", "P", "Ga", "Ga", "Ga", "Ga", "Ga", "P", "P", "P", "P", "Ga", "P", "Ga", "P", "Ga", "P", "Ga", "P", "Ga", "P", "Ga", "P", "Ga", "P", "Ga", "P", "Ga", "P", "Ga", "P", "Ga", "P", "Ga", "P", "Ga", "P", "Ga", "P", "Ga", "P", "Ga", "P", "Ga", "P", "Ga", "P", "Ga", "P", "Ga", "P", "Ga", "P", "Ga", "P", "Ga", "P", "Ga", "P", "Ga", "P", "Ga", "P", "Ga", "P", "Ga", "P", "P", "P", "P", "Ga", "Ga", "Ga", "P", "Ga", "Ga", "P", "Ga", "Ga", "P", "P", "P", "Ga", "Ga", "Ga", "P", "P", "Ga", "P", "Ga", "P", "P", "Co", "Co", "Co", "Co", "Co", "Co", "Si", "Co", "Co", "Si", "Si", "Co", "Si", "Si", "Si", "Si", "Si", "Si", "Si", "Si", "Co", "Co", "Co", "Si", "Co", "Co", "Co", "Co", "Co", "Co", "Si", "Si", "Si", "Co", "Co", "Co", "Si", "Si", "Si", "Si", "Si", "Si", "Co", "Co", "Co", "Si", "Si", "Si", "Co", "Co", "Co", "Co", "Co", "Co", "Si", "Si", "Si", "Co", "Co", "Co", "Si", "Si", "Si", "Si", "Si", "Si", "Co", "Co", "Co", "Si", "Si", "Si"], "cartesian_positions_angstrom": [[3.161, 6.789, -18.062], [5.739, 3.13, -18.045], [0.602, 10.448, -18.009], [3.127, 9.492, -17.836], [5.705, 5.844, -17.82], [0.612, 2.247, -17.802], [4.622, 0.807, -17.222], [7.178, 8.088, -17.199], [7.461, 4.4, -17.167], [2.06, 4.434, -17.171], [2.347, 0.851, -17.153], [4.837, 8.065, -17.118], [1.327, 6.609, -16.625], [6.515, 10.232, -16.604], [3.955, 2.98, -16.559], [3.863, 5.563, -16.179], [1.275, 9.335, -16.17], [6.648, 2.158, -16.096], [3.943, 10.063, -15.716], [6.37, 6.521, -15.694], [3.019, 7.91, -15.631], [5.744, 4.299, -15.616], [0.774, 0.943, -15.474], [1.749, 3.123, -15.313], [5.685, 8.639, -15.045], [3.345, 1.376, -15.013], [5.773, 0.465, -14.891], [2.101, 5.555, -14.78], [0.431, 7.63, -14.783], [2.145, 9.926, -14.215], [5.161, 2.48, -14.192], [7.629, 4.939, -14.013], [7.418, 10.059, -13.806], [2.233, 7.379, -13.594], [4.24, 5.422, -13.598], [1.822, 1.122, -13.53], [5.976, 7.196, -13.392], [4.49, 10.254, -13.332], [5.671, 2.813, -11.735], [7.64, 4.089, -11.743], [1.83, 2.682, -11.662], [3.754, 4.134, -11.629], [0.1, 9.559, -11.488], [2.041, 8.228, -11.415], [5.964, 8.163, -11.262], [4.014, 9.489, -11.253], [5.802, 1.441, -9.75], [1.936, 1.425, -9.646], [1.92, 6.764, -9.608], [7.72, 5.374, -9.694], [0.014, 10.969, -9.632], [3.824, 5.4, -9.632], [5.796, 6.689, -9.52], [3.889, 11.018, -9.524], [5.802, 2.736, -7.751], [1.913, 8.186, -7.704], [1.941, 2.727, -7.685], [5.789, 8.169, -7.67], [7.699, 9.56, -7.721], [0.026, 4.074, -7.724], [3.864, 4.072, -7.696], [3.858, 9.545, -7.681], [-0.003, 0.001, -5.776], [5.787, 6.807, -5.759], [0.007, 5.448, -5.788], [5.785, 1.371, -5.809], [3.861, 0.006, -5.76], [1.929, 6.816, -5.785], [3.858, 5.452, -5.778], [1.929, 1.353, -5.776], [1.927, 2.725, -3.854], [0.0, 9.538, -3.854], [1.927, 8.175, -3.854], [0.0, 4.088, -3.854], [5.781, 2.725, -3.854], [3.854, 9.538, -3.854], [5.781, 8.175, -3.854], [3.854, 4.088, -3.854], [3.854, 5.45, -1.927], [1.927, 1.362, -1.927], [3.854, 0.0, -1.927], [1.927, 6.812, -1.927], [0.0, 5.45, -1.927], [5.781, 1.362, -1.927], [0.0, 0.0, -1.927], [5.781, 6.812, -1.927], [5.781, 8.175, 0.0], [3.854, 4.088, 0.0], [5.781, 2.725, 0.0], [3.854, 9.538, 0.0], [1.927, 8.175, 0.0], [0.0, 4.088, 0.0], [1.927, 2.725, 0.0], [0.0, 9.538, 0.0], [0.0, 0.0, 1.927], [5.781, 6.812, 1.927], [0.0, 5.45, 1.927], [5.781, 1.362, 1.927], [3.854, 0.0, 1.927], [1.927, 6.812, 1.927], [3.854, 5.45, 1.927], [1.927, 1.362, 1.927], [1.927, 2.725, 3.854], [0.0, 9.538, 3.854], [1.927, 8.175, 3.854], [0.0, 4.088, 3.854], [5.781, 2.725, 3.854], [3.854, 9.538, 3.854], [5.781, 8.175, 3.854], [3.854, 4.088, 3.854], [3.856, 5.466, 5.76], [1.93, 1.312, 5.749], [3.857, -0.054, 5.845], [1.938, 6.842, 5.769], [-0.006, 5.486, 5.764], [5.762, 1.318, 5.742], [-0.015, -0.013, 5.773], [5.768, 6.847, 5.832], [7.68, 4.02, 7.608], [3.842, 4.041, 7.632], [7.692, 9.538, 7.713], [1.949, 8.248, 7.669], [5.762, 2.686, 7.625], [1.912, 2.695, 7.628], [3.873, 9.604, 7.925], [5.765, 8.179, 7.823], [7.609, 5.361, 9.491], [1.831, 6.704, 9.403], [3.815, 5.401, 9.537], [7.688, 10.925, 9.606], [1.889, 1.366, 9.574], [5.85, 1.474, 9.628], [5.769, 6.764, 9.746], [3.892, 11.085, 9.928], [1.861, 2.793, 11.396], [1.605, 7.648, 11.469], [3.925, 4.068, 11.535], [7.413, 9.629, 11.56], [5.991, 2.864, 11.557], [0.2, 4.372, 11.664], [6.421, 7.386, 12.093], [3.829, 6.905, 12.147], [4.063, 11.115, 12.44], [3.397, 2.338, 13.089], [0.607, 6.033, 13.089], [5.883, 9.743, 13.12], [0.695, 8.767, 13.321], [3.39, 5.172, 13.377], [5.814, 1.434, 13.417], [7.652, 11.016, 13.804], [7.279, 3.733, 13.881], [2.257, 11.006, 13.931], [5.04, 3.64, 13.987], [2.38, 7.306, 13.989], [4.727, 7.392, 14.002], [1.472, 2.282, 14.266], [4.027, 9.552, 14.425], [6.563, 5.895, 14.426], [1.507, 4.902, 14.803], [6.619, 8.601, 14.899], [4.08, 1.314, 14.951], [1.496, 9.427, 15.406], [6.675, 2.104, 15.425], [0.695, 7.243, 15.474], [3.302, 3.58, 15.491], [5.886, 10.828, 15.517], [4.065, 5.752, 15.506], [0.762, 0.602, 16.108], [3.282, 7.879, 16.139], [5.881, 4.225, 16.135], [0.733, 3.303, 16.294], [5.844, 6.951, 16.348], [3.3, 10.583, 16.371], [5.026, 9.16, 16.98], [7.594, 5.526, 16.948], [2.461, 1.899, 16.956], [7.336, 9.162, 17.017], [2.172, 5.521, 16.989], [4.771, 1.898, 17.032], [4.078, 4.046, 17.577], [6.668, 0.421, 17.572], [1.491, 7.686, 17.566], [4.058, 6.768, 17.956], [6.651, 3.125, 17.946], [1.502, 10.399, 17.945], [5.87, 5.398, 18.521], [0.738, 1.768, 18.517], [3.297, 9.027, 18.531], [6.633, 7.57, 18.53], [1.493, 3.937, 18.511], [4.067, 0.304, 18.539], [0.731, 6.045, 19.176], [3.3, 2.42, 19.179], [5.874, 9.683, 19.18], [3.29, 5.136, 19.398], [5.87, 1.499, 19.408], [0.72, 8.769, 19.411], [2.457, 7.344, 20.049], [5.036, 3.706, 20.052], [7.601, 10.98, 20.054], [4.769, 7.334, 20.067], [7.343, 3.702, 20.062], [2.187, 10.984, 20.063], [1.51, 2.239, 20.64], [4.08, 9.493, 20.636], [6.648, 5.847, 20.638], [1.5, 4.942, 21.01], [4.066, 1.31, 21.004], [6.618, 8.575, 21.013], [3.31, 3.596, 21.575], [5.872, 10.843, 21.566], [0.719, 7.202, 21.578], [4.063, 5.75, 21.595], [6.65, 2.125, 21.627], [1.486, 9.39, 21.599]]}, "structure_relaxed_in_r2scan": {"lattice_angstrom": [[7.707, 0.0, 0.0], [0.0, 10.9, 0.0], [0.16, 1.107, 40.292]], "species": ["Co", "Co", "Co", "Co", "Co", "Co", "Co", "Co", "Si", "Co", "Si", "Si", "Si", "Si", "Si", "Si", "Si", "Si", "Si", "Si", "Co", "Co", "Co", "Si", "Co", "Co", "Co", "Co", "Co", "Co", "P", "Ga", "Ga", "P", "Ga", "P", "P", "Ga", "Ga", "P", "Ga", "P", "P", "Ga", "Ga", "P", "P", "P", "P", "Ga", "Ga", "Ga", "P", "Ga", "Ga", "Ga", "Ga", "Ga", "P", "P", "P", "P", "Ga", "P", "Ga", "P", "Ga", "P", "Ga", "P", "Ga", "P", "Ga", "P", "Ga", "P", "Ga", "P", "Ga", "P", "Ga", "P", "Ga", "P", "Ga", "P", "Ga", "P", "Ga", "P", "Ga", "P", "Ga", "P", "Ga", "P", "Ga", "P", "Ga", "P", "Ga", "P", "Ga", "P", "Ga", "P", "Ga", "P", "Ga", "P", "Ga", "P", "Ga", "P", "Ga", "P", "Ga", "P", "P", "P", "P", "Ga", "Ga", "Ga", "P", "Ga", "Ga", "P", "Ga", "Ga", "P", "P", "P", "Ga", "Ga", "Ga", "P", "P", "Ga", "P", "Ga", "P", "P", "Co", "Co", "Co", "Co", "Co", "Co", "Si", "Co", "Co", "Si", "Si", "Co", "Si", "Si", "Si", "Si", "Si", "Si", "Si", "Si", "Co", "Co", "Co", "Si", "Co", "Co", "Co", "Co", "Co", "Co", "Si", "Si", "Si", "Co", "Co", "Co", "Si", "Si", "Si", "Si", "Si", "Si", "Co", "Co", "Co", "Si", "Si", "Si", "Co", "Co", "Co", "Co", "Co", "Co", "Si", "Si", "Si", "Co", "Co", "Co", "Si", "Si", "Si", "Si", "Si", "Si", "Co", "Co", "Co", "Si", "Si", "Si"], "cartesian_positions_angstrom": [[3.147, 6.776, -18.066], [5.724, 3.118, -18.056], [0.584, 10.437, -18.022], [3.109, 9.482, -17.827], [5.686, 5.823, -17.806], [0.593, 2.218, -17.793], [4.616, 0.808, -17.212], [7.184, 8.066, -17.188], [7.444, 4.365, -17.186], [2.06, 4.4, -17.144], [2.33, 0.832, -17.159], [4.832, 8.045, -17.148], [1.339, 6.61, -16.634], [6.49, 10.2, -16.645], [3.957, 2.973, -16.558], [3.859, 5.532, -16.201], [1.271, 9.323, -16.193], [6.618, 2.122, -16.128], [3.933, 10.062, -15.739], [6.344, 6.507, -15.71], [3.02, 7.909, -15.626], [5.737, 4.277, -15.573], [0.775, 0.949, -15.461], [1.738, 3.113, -15.301], [5.676, 8.628, -15.05], [3.382, 1.364, -14.977], [5.77, 0.431, -14.937], [2.118, 5.597, -14.789], [0.388, 7.614, -14.787], [2.138, 9.878, -14.219], [5.194, 2.428, -14.156], [7.657, 4.938, -14.03], [7.412, 10.055, -13.836], [2.179, 7.405, -13.617], [4.266, 5.415, -13.626], [1.817, 1.122, -13.547], [5.95, 7.204, -13.385], [4.533, 10.194, -13.364], [5.678, 2.824, -11.752], [7.64, 4.122, -11.732], [1.832, 2.714, -11.676], [3.766, 4.158, -11.624], [0.108, 9.578, -11.498], [2.04, 8.23, -11.425], [5.97, 8.173, -11.261], [4.011, 9.489, -11.267], [5.806, 1.449, -9.752], [1.944, 1.437, -9.658], [1.92, 6.781, -9.6], [7.724, 5.383, -9.694], [0.018, 10.985, -9.637], [3.828, 5.422, -9.637], [5.802, 6.707, -9.508], [3.894, 11.026, -9.539], [5.803, 2.742, -7.757], [1.915, 8.194, -7.705], [1.943, 2.733, -7.696], [5.79, 8.182, -7.67], [7.702, 9.57, -7.724], [0.027, 4.081, -7.721], [3.865, 4.083, -7.701], [3.858, 9.554, -7.688], [-0.001, 0.005, -5.779], [5.788, 6.812, -5.76], [0.008, 5.451, -5.791], [5.786, 1.374, -5.808], [3.862, 0.007, -5.765], [1.931, 6.821, -5.783], [3.859, 5.454, -5.782], [1.931, 1.359, -5.779], [1.927, 2.725, -3.854], [0.0, 9.538, -3.854], [1.927, 8.175, -3.854], [0.0, 4.088, -3.854], [5.781, 2.725, -3.854], [3.854, 9.538, -3.854], [5.781, 8.175, -3.854], [3.854, 4.088, -3.854], [3.854, 5.45, -1.927], [1.927, 1.362, -1.927], [3.854, 0.0, -1.927], [1.927, 6.812, -1.927], [0.0, 5.45, -1.927], [5.781, 1.362, -1.927], [0.0, 0.0, -1.927], [5.781, 6.812, -1.927], [5.781, 8.175, 0.0], [3.854, 4.088, 0.0], [5.781, 2.725, 0.0], [3.854, 9.538, 0.0], [1.927, 8.175, 0.0], [0.0, 4.088, 0.0], [1.927, 2.725, 0.0], [0.0, 9.538, 0.0], [0.0, 0.0, 1.927], [5.781, 6.812, 1.927], [0.0, 5.45, 1.927], [5.781, 1.362, 1.927], [3.854, 0.0, 1.927], [1.927, 6.812, 1.927], [3.854, 5.45, 1.927], [1.927, 1.362, 1.927], [1.927, 2.725, 3.854], [0.0, 9.538, 3.854], [1.927, 8.175, 3.854], [0.0, 4.088, 3.854], [5.781, 2.725, 3.854], [3.854, 9.538, 3.854], [5.781, 8.175, 3.854], [3.854, 4.088, 3.854], [3.854, 5.47, 5.763], [1.929, 1.318, 5.756], [3.853, -0.054, 5.852], [1.935, 6.841, 5.772], [-0.009, 5.488, 5.768], [5.759, 1.321, 5.743], [-0.017, -0.015, 5.784], [5.765, 6.847, 5.832], [7.68, 4.019, 7.606], [3.841, 4.06, 7.643], [7.684, 9.53, 7.72], [1.943, 8.241, 7.68], [5.753, 2.697, 7.624], [1.918, 2.702, 7.643], [3.87, 9.597, 7.918], [5.757, 8.17, 7.834], [7.597, 5.338, 9.504], [1.816, 6.692, 9.414], [3.808, 5.399, 9.57], [7.69, 10.937, 9.598], [1.89, 1.368, 9.575], [5.845, 1.472, 9.606], [5.771, 6.754, 9.771], [3.888, 11.069, 9.936], [1.844, 2.768, 11.422], [1.485, 7.624, 11.487], [3.918, 4.034, 11.541], [7.457, 9.631, 11.555], [5.987, 2.826, 11.557], [0.227, 4.398, 11.692], [6.394, 7.429, 12.136], [3.774, 6.942, 12.157], [4.079, 11.096, 12.43], [3.402, 2.302, 13.078], [0.597, 6.025, 13.108], [5.904, 9.762, 13.108], [0.686, 8.793, 13.361], [3.402, 5.162, 13.354], [5.824, 1.443, 13.425], [7.656, 11.025, 13.822], [7.279, 3.734, 13.856], [2.281, 11.006, 13.918], [5.031, 3.631, 14.0], [2.384, 7.311, 13.988], [4.744, 7.405, 13.997], [1.493, 2.283, 14.292], [4.057, 9.562, 14.451], [6.555, 5.898, 14.442], [1.53, 4.91, 14.808], [6.618, 8.609, 14.894], [4.085, 1.307, 14.953], [1.521, 9.426, 15.428], [6.683, 2.099, 15.44], [0.693, 7.237, 15.458], [3.294, 3.571, 15.472], [5.887, 10.82, 15.503], [4.075, 5.754, 15.5], [0.766, 0.614, 16.086], [3.289, 7.892, 16.123], [5.905, 4.232, 16.116], [0.733, 3.32, 16.281], [5.84, 6.964, 16.348], [3.292, 10.593, 16.384], [5.03, 9.168, 16.992], [7.603, 5.535, 16.958], [2.466, 1.905, 16.962], [7.356, 9.168, 17.01], [2.193, 5.532, 16.981], [4.798, 1.899, 17.023], [4.085, 4.046, 17.566], [6.675, 0.42, 17.57], [1.498, 7.687, 17.564], [4.059, 6.772, 17.956], [6.656, 3.13, 17.946], [1.504, 10.408, 17.95], [5.868, 5.39, 18.512], [0.732, 1.756, 18.51], [3.288, 9.015, 18.525], [6.64, 7.571, 18.53], [1.502, 3.938, 18.506], [4.077, 0.306, 18.54], [0.735, 6.054, 19.166], [3.299, 2.435, 19.164], [5.873, 9.69, 19.173], [3.292, 5.145, 19.402], [5.872, 1.508, 19.417], [0.716, 8.775, 19.418], [2.461, 7.345, 20.053], [5.042, 3.705, 20.05], [7.606, 10.983, 20.052], [4.79, 7.343, 20.061], [7.368, 3.714, 20.054], [2.21, 10.991, 20.068], [1.509, 2.249, 20.628], [4.075, 9.496, 20.626], [6.647, 5.852, 20.63], [1.509, 4.944, 21.01], [4.07, 1.321, 21.001], [6.627, 8.573, 21.013], [3.307, 3.593, 21.584], [5.858, 10.832, 21.561], [0.717, 7.184, 21.591], [4.072, 5.754, 21.582], [6.653, 2.132, 21.607], [1.493, 9.391, 21.586]]}}, {"contact_face": "(110)", "contact_strains_percent": [1.5, 1.5], "area_angstrom2": 84.0, "formula": "Co60Ga52P53Si54", "electron_barrier_eV": 1.33, "hole_barrier_eV": 0.91, "interface_energy_J_per_m2": 1.9, "rough_electron_barriers_at_the_semiconductors_upper_and_lower_faces_from_the_field_in_its_middle_eV": [1.06, 1.6], "k_mesh": [4, 4, 1], "largest_force_eV_per_angstrom": 0.109, "relaxation_settled": true, "thickest_mixed_layer_angstrom": 0.0, "contact_atoms": 114, "contact_atoms_over_3.6_angstrom_from_the_semiconductors": 78, "structure_from_the_learned_potential": {"lattice_angstrom": [[7.707, 0.0, 0.0], [0.0, 10.9, 0.0], [-1.983, -4.157, 39.835]], "species": ["Si", "Co", "Co", "Si", "Si", "Co", "Si", "Si", "Si", "Si", "Si", "Si", "Co", "Co", "Co", "Si", "Si", "Si", "Co", "Co", "Co", "Co", "Co", "Co", "Co", "Si", "Si", "Co", "Co", "Si", "P", "Ga", "Ga", "P", "P", "Ga", "Ga", "P", "P", "P", "P", "Ga", "Ga", "Ga", "P", "Ga", "Ga", "Ga", "Ga", "Ga", "P", "P", "P", "P", "Ga", "P", "Ga", "P", "Ga", "P", "Ga", "P", "Ga", "P", "Ga", "P", "Ga", "P", "Ga", "P", "Ga", "P", "Ga", "P", "Ga", "P", "Ga", "P", "Ga", "P", "Ga", "P", "Ga", "P", "Ga", "P", "Ga", "P", "Ga", "P", "Ga", "P", "Ga", "P", "Ga", "P", "Ga", "P", "Ga", "P", "Ga", "P", "Ga", "P", "Ga", "P", "Ga", "P", "Ga", "P", "P", "P", "P", "P", "Ga", "Ga", "Ga", "Ga", "Ga", "Ga", "P", "Ga", "Ga", "P", "P", "P", "P", "Ga", "P", "P", "Ga", "Ga", "P", "Ga", "P", "Co", "Co", "Si", "Co", "Si", "Si", "Co", "Co", "Co", "Co", "Co", "Co", "Si", "Si", "Co", "Co", "Co", "Si", "Si", "Si", "Si", "Si", "Si", "Si", "Co", "Si", "Co", "Co", "Si", "Si", "Co", "Co", "Co", "Co", "Co", "Co", "Si", "Si", "Si", "Co", "Co", "Co", "Si", "Si", "Si", "Si", "Si", "Si", "Co", "Co", "Co", "Si", "Si", "Si", "Co", "Co", "Co", "Co", "Co", "Co", "Si", "Si", "Si", "Co", "Co", "Co", "Si", "Si", "Si", "Si", "Si", "Si", "Co", "Co", "Co", "Si", "Si", "Si", "Co", "Co", "Co", "Co", "Co", "Co"], "cartesian_positions_angstrom": [[3.295, 1.039, -16.077], [1.011, 1.039, -16.058], [3.533, 8.301, -16.056], [5.843, 8.289, -16.022], [0.705, 4.682, -16.025], [6.122, 4.689, -16.019], [1.679, 9.786, -15.492], [6.836, 2.554, -15.466], [4.231, 6.154, -15.457], [1.631, 7.076, -15.148], [4.248, 3.424, -15.124], [6.841, 10.692, -15.106], [5.041, 1.156, -14.606], [2.431, 4.795, -14.599], [7.566, 8.461, -14.588], [4.226, 9.857, -14.489], [1.694, 2.654, -14.471], [6.7, 6.266, -14.364], [2.523, 0.527, -13.836], [4.918, 7.77, -13.812], [7.611, 4.183, -13.777], [7.621, 1.472, -13.679], [2.383, 8.704, -13.639], [4.887, 4.995, -13.63], [0.884, 6.494, -13.127], [3.18, 6.484, -13.104], [0.716, 10.219, -13.084], [6.066, 10.2, -13.036], [3.708, 2.756, -13.019], [5.968, 2.856, -12.951], [4.375, 0.749, -12.557], [6.454, 7.55, -12.02], [1.548, 1.969, -11.909], [0.916, 4.752, -11.848], [3.247, 4.47, -11.772], [3.96, 9.281, -11.753], [1.427, 8.051, -11.459], [7.351, 9.673, -11.205], [5.732, 1.545, -9.745], [5.855, 6.718, -9.799], [1.895, 1.295, -9.666], [3.929, 10.9, -9.66], [3.858, 5.465, -9.652], [0.137, 5.441, -9.619], [1.977, 6.927, -9.484], [7.553, 11.079, -9.362], [5.802, 8.123, -7.793], [5.743, 2.715, -7.754], [1.936, 2.728, -7.761], [1.955, 8.27, -7.599], [3.907, 9.552, -7.704], [3.839, 4.11, -7.723], [7.707, 4.053, -7.735], [7.684, 9.539, -7.614], [-0.016, 0.028, -5.737], [5.782, 6.8, -5.815], [0.002, 5.435, -5.804], [5.782, 1.397, -5.777], [3.889, 0.009, -5.777], [1.923, 6.813, -5.754], [3.848, 5.454, -5.783], [1.941, 1.36, -5.808], [1.927, 2.725, -3.854], [0.0, 9.538, -3.854], [1.927, 8.175, -3.854], [0.0, 4.088, -3.854], [5.781, 2.725, -3.854], [3.854, 9.538, -3.854], [5.781, 8.175, -3.854], [3.854, 4.088, -3.854], [3.854, 5.45, -1.927], [1.927, 1.362, -1.927], [3.854, 0.0, -1.927], [1.927, 6.812, -1.927], [0.0, 5.45, -1.927], [5.781, 1.362, -1.927], [0.0, 0.0, -1.927], [5.781, 6.812, -1.927], [5.781, 8.175, 0.0], [3.854, 4.088, 0.0], [5.781, 2.725, 0.0], [3.854, 9.538, 0.0], [1.927, 8.175, 0.0], [0.0, 4.088, 0.0], [1.927, 2.725, 0.0], [0.0, 9.538, 0.0], [0.0, 0.0, 1.927], [5.781, 6.812, 1.927], [0.0, 5.45, 1.927], [5.781, 1.362, 1.927], [3.854, 0.0, 1.927], [1.927, 6.812, 1.927], [3.854, 5.45, 1.927], [1.927, 1.362, 1.927], [1.927, 2.725, 3.854], [0.0, 9.538, 3.854], [1.927, 8.175, 3.854], [0.0, 4.088, 3.854], [5.781, 2.725, 3.854], [3.854, 9.538, 3.854], [5.781, 8.175, 3.854], [3.854, 4.088, 3.854], [3.882, 5.474, 5.748], [1.914, 1.352, 5.785], [3.838, -0.019, 5.799], [1.937, 6.799, 5.759], [-0.004, 5.447, 5.794], [5.754, 1.352, 5.785], [-0.026, 0.01, 5.732], [5.792, 6.836, 5.827], [7.688, 9.515, 7.617], [3.874, 4.084, 7.64], [7.692, 4.054, 7.716], [3.827, 9.534, 7.776], [1.892, 8.18, 7.655], [1.964, 2.765, 7.674], [5.786, 2.715, 7.709], [5.739, 8.169, 7.809], [0.16, 11.103, 9.28], [3.728, 5.449, 9.51], [1.742, 6.719, 9.483], [7.532, 5.356, 9.671], [3.976, 10.891, 9.707], [2.108, 1.489, 9.633], [5.891, 1.37, 9.658], [5.66, 6.779, 9.776], [0.584, 9.961, 11.244], [1.413, 7.721, 11.525], [3.782, 4.593, 11.731], [7.544, 4.199, 11.758], [1.676, 2.412, 11.827], [6.694, 1.945, 11.841], [4.33, 9.752, 11.879], [5.025, 6.814, 12.158], [2.341, 10.203, 12.65], [5.597, 4.195, 12.94], [0.504, 0.53, 13.066], [2.337, 5.85, 13.104], [3.144, 8.089, 13.11], [7.282, 9.302, 13.149], [4.715, 2.118, 13.261], [5.484, 10.856, 13.592], [3.027, 3.621, 13.622], [0.553, 7.309, 13.752], [0.497, 4.631, 13.858], [2.973, 0.914, 13.982], [5.635, 8.135, 14.028], [6.469, 5.992, 14.402], [1.247, 2.374, 14.481], [4.147, 5.962, 14.618], [6.66, 2.285, 14.609], [1.584, 9.634, 14.631], [3.91, 9.608, 14.686], [7.366, 11.072, 15.151], [4.856, 3.838, 15.14], [2.309, 7.463, 15.172], [2.261, 4.732, 15.494], [4.819, 1.062, 15.54], [7.407, 8.329, 15.571], [3.012, 2.5, 16.082], [7.405, 3.921, 16.046], [0.473, 6.084, 16.096], [5.623, 9.754, 16.152], [4.862, 7.539, 16.134], [2.242, 0.319, 16.153], [5.61, 5.437, 16.76], [3.034, 9.078, 16.801], [0.45, 1.825, 16.76], [3.049, 6.352, 17.007], [0.465, 9.99, 17.007], [5.602, 2.721, 16.989], [3.873, 4.153, 17.621], [1.307, 7.772, 17.645], [6.439, 0.533, 17.647], [1.567, 4.156, 17.636], [6.707, 7.774, 17.671], [4.122, 0.521, 17.655], [4.829, 9.264, 18.242], [2.253, 2.01, 18.208], [7.404, 5.616, 18.203], [4.84, 6.537, 18.603], [2.259, 10.182, 18.616], [7.398, 2.919, 18.591], [3.04, 7.911, 19.18], [0.461, 0.649, 19.175], [5.602, 4.278, 19.168], [2.267, 5.736, 19.182], [7.406, 9.373, 19.192], [4.831, 2.11, 19.182], [0.464, 7.254, 19.833], [5.597, 10.897, 19.837], [3.028, 3.625, 19.827], [5.615, 8.173, 20.067], [3.036, 0.915, 20.057], [0.472, 4.54, 20.051], [6.441, 5.964, 20.699], [3.874, 9.602, 20.71], [1.298, 2.336, 20.702], [4.133, 5.968, 20.709], [1.566, 9.601, 20.718], [6.696, 2.336, 20.703], [7.391, 11.088, 21.29], [4.818, 3.818, 21.283], [2.26, 7.445, 21.282], [7.407, 8.358, 21.67], [4.829, 1.09, 21.685], [2.267, 4.717, 21.673], [5.608, 9.733, 22.248], [3.026, 2.456, 22.252], [0.468, 6.087, 22.231], [4.839, 7.555, 22.258], [2.263, 0.291, 22.254], [7.387, 3.92, 22.241], [3.045, 9.078, 22.879], [0.459, 1.811, 22.867], [5.594, 5.444, 22.869], [0.472, 9.992, 23.109], [5.582, 2.73, 23.107], [3.04, 6.351, 23.106]]}, "structure_relaxed_in_r2scan": {"lattice_angstrom": [[7.707, 0.0, 0.0], [0.0, 10.9, 0.0], [-1.968, -4.153, 39.846]], "species": ["Si", "Co", "Co", "Si", "Si", "Co", "Si", "Si", "Si", "Si", "Si", "Si", "Co", "Co", "Co", "Si", "Si", "Si", "Co", "Co", "Co", "Co", "Co", "Co", "Co", "Si", "Si", "Co", "Co", "Si", "P", "Ga", "Ga", "P", "P", "Ga", "Ga", "P", "P", "P", "P", "Ga", "Ga", "Ga", "P", "Ga", "Ga", "Ga", "Ga", "Ga", "P", "P", "P", "P", "Ga", "P", "Ga", "P", "Ga", "P", "Ga", "P", "Ga", "P", "Ga", "P", "Ga", "P", "Ga", "P", "Ga", "P", "Ga", "P", "Ga", "P", "Ga", "P", "Ga", "P", "Ga", "P", "Ga", "P", "Ga", "P", "Ga", "P", "Ga", "P", "Ga", "P", "Ga", "P", "Ga", "P", "Ga", "P", "Ga", "P", "Ga", "P", "Ga", "P", "Ga", "P", "Ga", "P", "Ga", "P", "P", "P", "P", "P", "Ga", "Ga", "Ga", "Ga", "Ga", "Ga", "P", "Ga", "Ga", "P", "P", "P", "P", "Ga", "P", "P", "Ga", "Ga", "P", "Ga", "P", "Co", "Co", "Si", "Co", "Si", "Si", "Co", "Co", "Co", "Co", "Co", "Co", "Si", "Si", "Co", "Co", "Co", "Si", "Si", "Si", "Si", "Si", "Si", "Si", "Co", "Si", "Co", "Co", "Si", "Si", "Co", "Co", "Co", "Co", "Co", "Co", "Si", "Si", "Si", "Co", "Co", "Co", "Si", "Si", "Si", "Si", "Si", "Si", "Co", "Co", "Co", "Si", "Si", "Si", "Co", "Co", "Co", "Co", "Co", "Co", "Si", "Si", "Si", "Co", "Co", "Co", "Si", "Si", "Si", "Si", "Si", "Si", "Co", "Co", "Co", "Si", "Si", "Si", "Co", "Co", "Co", "Co", "Co", "Co"], "cartesian_positions_angstrom": [[3.288, 1.037, -16.084], [0.994, 1.032, -16.051], [3.514, 8.302, -16.053], [5.828, 8.302, -16.021], [0.696, 4.695, -16.056], [6.106, 4.684, -15.993], [1.675, 9.776, -15.506], [6.842, 2.535, -15.49], [4.217, 6.152, -15.474], [1.622, 7.096, -15.161], [4.233, 3.428, -15.149], [6.842, 10.694, -15.117], [5.054, 1.161, -14.618], [2.42, 4.804, -14.61], [7.578, 8.478, -14.593], [4.236, 9.852, -14.49], [1.698, 2.648, -14.493], [6.686, 6.275, -14.393], [2.538, 0.512, -13.833], [4.906, 7.751, -13.809], [7.643, 4.183, -13.751], [7.614, 1.493, -13.66], [2.377, 8.711, -13.624], [4.844, 4.992, -13.614], [0.869, 6.494, -13.119], [3.157, 6.486, -13.138], [0.712, 10.229, -13.09], [6.054, 10.228, -13.029], [3.697, 2.764, -13.038], [5.959, 2.868, -12.995], [4.413, 0.774, -12.575], [6.47, 7.565, -12.037], [1.586, 1.914, -11.933], [0.955, 4.793, -11.856], [3.25, 4.436, -11.768], [3.934, 9.297, -11.782], [1.421, 8.067, -11.456], [7.346, 9.68, -11.199], [5.703, 1.542, -9.748], [5.872, 6.722, -9.808], [1.895, 1.293, -9.668], [3.914, 10.852, -9.67], [3.875, 5.457, -9.666], [0.149, 5.43, -9.621], [1.993, 6.924, -9.49], [7.539, 11.099, -9.367], [5.804, 8.119, -7.795], [5.737, 2.71, -7.754], [1.939, 2.733, -7.758], [1.958, 8.265, -7.605], [3.91, 9.545, -7.692], [3.842, 4.115, -7.72], [7.707, 4.05, -7.724], [7.686, 9.537, -7.63], [-0.015, 0.024, -5.748], [5.781, 6.803, -5.809], [0.0, 5.439, -5.802], [5.784, 1.398, -5.776], [3.889, 0.012, -5.777], [1.922, 6.814, -5.754], [3.847, 5.458, -5.784], [1.942, 1.358, -5.808], [1.927, 2.725, -3.854], [0.0, 9.538, -3.854], [1.927, 8.175, -3.854], [0.0, 4.088, -3.854], [5.781, 2.725, -3.854], [3.854, 9.538, -3.854], [5.781, 8.175, -3.854], [3.854, 4.088, -3.854], [3.854, 5.45, -1.927], [1.927, 1.362, -1.927], [3.854, 0.0, -1.927], [1.927, 6.812, -1.927], [0.0, 5.45, -1.927], [5.781, 1.362, -1.927], [0.0, 0.0, -1.927], [5.781, 6.812, -1.927], [5.781, 8.175, 0.0], [3.854, 4.088, 0.0], [5.781, 2.725, 0.0], [3.854, 9.538, 0.0], [1.927, 8.175, 0.0], [0.0, 4.088, 0.0], [1.927, 2.725, 0.0], [0.0, 9.538, 0.0], [0.0, 0.0, 1.927], [5.781, 6.812, 1.927], [0.0, 5.45, 1.927], [5.781, 1.362, 1.927], [3.854, 0.0, 1.927], [1.927, 6.812, 1.927], [3.854, 5.45, 1.927], [1.927, 1.362, 1.927], [1.927, 2.725, 3.854], [0.0, 9.538, 3.854], [1.927, 8.175, 3.854], [0.0, 4.088, 3.854], [5.781, 2.725, 3.854], [3.854, 9.538, 3.854], [5.781, 8.175, 3.854], [3.854, 4.088, 3.854], [3.882, 5.477, 5.746], [1.911, 1.352, 5.788], [3.838, -0.019, 5.801], [1.934, 6.8, 5.761], [-0.007, 5.446, 5.797], [5.753, 1.355, 5.79], [-0.029, 0.008, 5.734], [5.793, 6.843, 5.83], [7.687, 9.512, 7.618], [3.871, 4.084, 7.63], [7.69, 4.061, 7.723], [3.823, 9.531, 7.771], [1.892, 8.17, 7.665], [1.959, 2.766, 7.681], [5.782, 2.717, 7.719], [5.736, 8.165, 7.829], [0.157, 11.099, 9.283], [3.728, 5.425, 9.515], [1.748, 6.712, 9.495], [7.528, 5.355, 9.694], [3.964, 10.886, 9.711], [2.098, 1.504, 9.654], [5.885, 1.372, 9.665], [5.645, 6.773, 9.797], [0.565, 9.95, 11.236], [1.448, 7.755, 11.529], [3.758, 4.563, 11.736], [7.507, 4.19, 11.789], [1.637, 2.425, 11.864], [6.683, 1.903, 11.881], [4.304, 9.721, 11.875], [5.049, 6.779, 12.203], [2.349, 10.243, 12.659], [5.583, 4.2, 12.913], [0.528, 0.518, 13.058], [2.35, 5.852, 13.104], [3.189, 8.092, 13.095], [7.273, 9.311, 13.156], [4.69, 2.123, 13.297], [5.455, 10.854, 13.524], [3.008, 3.626, 13.611], [0.572, 7.305, 13.744], [0.5, 4.626, 13.855], [2.984, 0.903, 14.024], [5.658, 8.139, 14.028], [6.489, 5.997, 14.456], [1.241, 2.365, 14.509], [4.163, 5.972, 14.598], [6.64, 2.317, 14.594], [1.574, 9.628, 14.619], [3.911, 9.604, 14.693], [7.363, 11.094, 15.157], [4.856, 3.849, 15.158], [2.319, 7.468, 15.177], [2.276, 4.74, 15.505], [4.837, 1.06, 15.555], [7.418, 8.336, 15.574], [3.025, 2.524, 16.078], [7.405, 3.932, 16.072], [0.493, 6.099, 16.084], [5.633, 9.771, 16.13], [4.864, 7.547, 16.146], [2.245, 0.323, 16.169], [5.624, 5.429, 16.738], [3.04, 9.079, 16.793], [0.454, 1.827, 16.747], [3.064, 6.347, 17.013], [0.476, 9.992, 17.012], [5.614, 2.714, 17.007], [3.878, 4.156, 17.636], [1.316, 7.78, 17.657], [6.444, 0.531, 17.661], [1.552, 4.156, 17.63], [6.7, 7.775, 17.666], [4.115, 0.524, 17.655], [4.836, 9.27, 18.242], [2.257, 2.018, 18.216], [7.409, 5.626, 18.207], [4.847, 6.539, 18.61], [2.264, 10.184, 18.625], [7.402, 2.922, 18.603], [3.058, 7.933, 19.184], [0.476, 0.675, 19.172], [5.615, 4.304, 19.168], [2.273, 5.741, 19.182], [7.411, 9.379, 19.192], [4.834, 2.116, 19.19], [0.477, 7.25, 19.823], [5.605, 10.894, 19.835], [3.037, 3.622, 19.822], [5.626, 8.171, 20.078], [3.047, 0.911, 20.072], [0.483, 4.538, 20.061], [6.448, 5.97, 20.704], [3.878, 9.607, 20.717], [1.302, 2.342, 20.71], [4.125, 5.964, 20.718], [1.551, 9.598, 20.719], [6.68, 2.335, 20.712], [7.397, 11.09, 21.287], [4.82, 3.815, 21.286], [2.266, 7.445, 21.282], [7.409, 8.36, 21.673], [4.827, 1.096, 21.694], [2.271, 4.723, 21.679], [5.622, 9.757, 22.256], [3.036, 2.474, 22.262], [0.479, 6.11, 22.236], [4.846, 7.558, 22.254], [2.268, 0.294, 22.251], [7.392, 3.926, 22.238], [3.061, 9.07, 22.874], [0.465, 1.807, 22.865], [5.603, 5.433, 22.868], [0.481, 9.989, 23.121], [5.586, 2.732, 23.136], [3.053, 6.353, 23.124]]}}], "notes_on_the_results": {"notes": ["the search could add or remove atoms at the chemical potentials given, as if from a reservoir, and the interface energy includes what that gained; had the two crystals been their only source, with pure elements left over, the same cells would give 2.21 J/m², or less if those elements reacted in turn"]}, "run_times": ["structure search with the learned potential PET-MAD, 2 runs (215 to 219 atoms): 1,082 to 1,805 s each on 16 vCPUs (AMD EPYC).", "r²SCAN relaxation in our DFT code, 2 runs (215 to 219 atoms): 329 to 369 s each on 16 vCPUs (AMD EPYC).", "r²SCAN single point in our DFT code (215 atoms): 740 s on 60 vCPUs (AMD EPYC).", "r²SCAN single point in our DFT code (219 atoms): 283 s on 60 vCPUs (Intel Xeon)."]}